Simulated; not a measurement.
{"series": "Ions by the loss of L from Cr(CO)5L (L neutral), in the gas", "what_changes": "the ligand L", "about": "These values are gathered from the members' own records, and the series may have further members that aren't given here. A pair of members is compared in the methods that have both. The methods disagree on it if two put it in opposite orders, each by more than any stated margin, and it's otherwise too close to tell if one is within that margin. Signs are counted likewise. A percentage is null where the mean size is within the margin. Agreement between methods doesn't show that they're right.", "quantities": [{"quantity": "the threshold at 0 K of dissociative ionisation, in eV", "methods_and_checks": ["A threshold is the least energy that an electron has to bring for the parts at rest, with no barrier or resonance calculated, and a negative one means that the step gives out energy. Single points in PySCF, in a triple-zeta basis with diffuse functions (quadruple zeta for CCSD(T)), on ωB97X-D3(BJ) structures, with a shared spin–orbit shift and, unless the value is vertical, zero-point energy. A member may never have been made. Each ion has the lowest form that any start reached. Other isomers weren't searched for, and may lie lower. The check that follows covers only the members that are marked as within it. On 16 measured thresholds of dissociative ionisation (of halomethanes, three hydrides and three carbonyls), ωB97M-V is off by a mean of 0.25 eV (2.1%), which passes the limit of 3% that was set beforehand, as do its trends."], "members": [{"member": "e⁻ + Cr(C2H4)(CO)5 → Cr(CO)5⁺ + C2H4 + 2 e⁻ (L = C2H4, ethylene)", "note": "The methods disagree on the spin of Cr(CO)5⁺: the quartet is lower in ωB97M-V, by up to 0.03 eV. The relaxed Cr(CO)5⁺ is taken as the doublet in every method. ωB97M-V lies 0.59 eV outside the other functionals' range for this value, so the main value is unsure. In smaller compounds of transition metals where it did so, CCSD(T) usually lay towards the others. Its own record has more doubts.", "ωB97M-V": 8.56, "PBE0-D3(BJ)": 9.15, "r²SCAN-D4": 9.61, "B2GP-PLYP-D3(BJ)": 10.23}, {"member": "e⁻ + Cr(CO)6 → Cr(CO)5⁺ + CO + 2 e⁻ (L = CO, carbonyl)", "note": "It's within the check. ωB97M-V's threshold for Cr(CO)5⁺ + CO is 0.61 eV (6%) below the measured value that our check had for this molecule. Either may be at fault. The methods disagree on the spin of Cr(CO)5⁺: the quartet is lower in ωB97M-V, by up to 0.03 eV. The relaxed Cr(CO)5⁺ is taken as the doublet in every method. Its own record has more doubts.", "ωB97M-V": 9.09, "PBE0-D3(BJ)": 9.85, "r²SCAN-D4": 10.3, "B2GP-PLYP-D3(BJ)": 10.92}, {"member": "e⁻ + Cr(CO)5(N2) → Cr(CO)5⁺ + N2 + 2 e⁻ (L = N2, dinitrogen)", "note": "It's within the check. The methods disagree on the spin of Cr(CO)5⁺: the quartet is lower in ωB97M-V, by up to 0.03 eV. The relaxed Cr(CO)5⁺ is taken as the doublet in every method. ωB97M-V lies 0.67 eV outside the other functionals' range for this value, so the main value is unsure. In smaller compounds of transition metals where it did so, CCSD(T) usually lay towards the others.", "ωB97M-V": 8.25, "PBE0-D3(BJ)": 8.91, "r²SCAN-D4": 9.39, "B2GP-PLYP-D3(BJ)": 9.97}, {"member": "e⁻ + Cr(CO)5(CNMe) → Cr(CO)5⁺ + CNMe + 2 e⁻ (L = CNMe, methyl isocyanide)", "note": "It's within the check. The methods disagree on the spin of Cr(CO)5⁺: the quartet is lower in ωB97M-V, by up to 0.03 eV. The relaxed Cr(CO)5⁺ is taken as the doublet in every method. ωB97M-V lies 0.77 eV outside the other functionals' range for this value, so the main value is unsure. In smaller compounds of transition metals where it did so, CCSD(T) usually lay towards the others. Its own record has more doubts.", "ωB97M-V": 9.25, "PBE0-D3(BJ)": 10.02, "r²SCAN-D4": 10.44, "B2GP-PLYP-D3(BJ)": 11.15}, {"member": "e⁻ + Cr(CO)5(PF3) → Cr(CO)5⁺ + PF3 + 2 e⁻ (L = PF3, trifluorophosphine)", "note": "The methods disagree on the spin of Cr(CO)5⁺: the quartet is lower in ωB97M-V, by up to 0.03 eV. The relaxed Cr(CO)5⁺ is taken as the doublet in every method. ωB97M-V lies 0.67 eV outside the other functionals' range for this value, so the main value is unsure. In smaller compounds of transition metals where it did so, CCSD(T) usually lay towards the others. Its own record has more doubts.", "ωB97M-V": 9.1, "PBE0-D3(BJ)": 9.77, "r²SCAN-D4": 10.17, "B2GP-PLYP-D3(BJ)": 10.93}, {"member": "e⁻ + Cr(CO)5(PH3) → Cr(CO)5⁺ + PH3 + 2 e⁻ (L = PH3, phosphine)", "note": "The methods disagree on the spin of Cr(CO)5⁺: the quartet is lower in ωB97M-V, by up to 0.03 eV. The relaxed Cr(CO)5⁺ is taken as the doublet in every method. ωB97M-V lies 0.72 eV outside the other functionals' range for this value, so the main value is unsure. In smaller compounds of transition metals where it did so, CCSD(T) usually lay towards the others. Its own record has more doubts.", "ωB97M-V": 8.84, "PBE0-D3(BJ)": 9.56, "r²SCAN-D4": 9.91, "B2GP-PLYP-D3(BJ)": 10.77}, {"member": "e⁻ + Cr(CO)5(NH3) → Cr(CO)5⁺ + NH3 + 2 e⁻ (L = NH3, ammine)", "note": "The methods disagree on the spin of Cr(CO)5⁺: the quartet is lower in ωB97M-V, by up to 0.03 eV. The relaxed Cr(CO)5⁺ is taken as the doublet in every method. ωB97M-V lies 0.62 eV outside the other functionals' range for this value, so the main value is unsure. In smaller compounds of transition metals where it did so, CCSD(T) usually lay towards the others. Its own record has more doubts.", "ωB97M-V": 8.59, "PBE0-D3(BJ)": 9.21, "r²SCAN-D4": 9.66, "B2GP-PLYP-D3(BJ)": 10.27}, {"member": "e⁻ + Cr(CO)5(NCMe) → Cr(CO)5⁺ + MeCN + 2 e⁻ (L = NCMe, acetonitrile)", "note": "The methods disagree on the spin of Cr(CO)5⁺: the quartet is lower in ωB97M-V, by up to 0.03 eV. The relaxed Cr(CO)5⁺ is taken as the doublet in every method. ωB97M-V lies 0.65 eV outside the other functionals' range for this value, so the main value is unsure. In smaller compounds of transition metals where it did so, CCSD(T) usually lay towards the others. Its own record has more doubts.", "ωB97M-V": 8.66, "PBE0-D3(BJ)": 9.31, "r²SCAN-D4": 9.76, "B2GP-PLYP-D3(BJ)": 10.42}, {"member": "e⁻ + Cr(CO)5(OH2) → Cr(CO)5⁺ + H2O + 2 e⁻ (L = OH2, aqua)", "note": "The methods disagree on the spin of Cr(CO)5⁺: the quartet is lower in ωB97M-V, by up to 0.03 eV. The relaxed Cr(CO)5⁺ is taken as the doublet in every method. ωB97M-V lies 0.54 eV outside the other functionals' range for this value, so the main value is unsure. In smaller compounds of transition metals where it did so, CCSD(T) usually lay towards the others.", "ωB97M-V": 8.17, "PBE0-D3(BJ)": 8.71, "r²SCAN-D4": 9.2, "B2GP-PLYP-D3(BJ)": 9.74}, {"member": "e⁻ + Cr(CO)5(SMe2) → Cr(CO)5⁺ + Me2S + 2 e⁻ (L = SMe2, dimethyl sulfide)", "note": "The methods disagree on the spin of Cr(CO)5⁺: the quartet is lower in ωB97M-V, by up to 0.03 eV. The relaxed Cr(CO)5⁺ is taken as the doublet in every method. ωB97M-V lies 0.67 eV outside the other functionals' range for this value, so the main value is unsure. In smaller compounds of transition metals where it did so, CCSD(T) usually lay towards the others. Its own record has more doubts.", "ωB97M-V": 8.77, "PBE0-D3(BJ)": 9.45, "r²SCAN-D4": 9.86, "B2GP-PLYP-D3(BJ)": 10.63}], "agreement": {"margin": 0.05, "all methods": {"on_each_member's_sign": {"agree": 10, "disagree": 0}, "on_each_pair's_order": {"agree": 42, "disagree": 0, "too_close_to_tell": 3}}, "PBE0-D3(BJ) against ωB97M-V": {"on_each_member's_sign": {"agree": 10, "disagree": 0}, "on_each_pair's_order": {"agree": 43, "disagree": 0, "too_close_to_tell": 2}, "mean_difference": 0.666, "mean_absolute_difference_as_percent_of_the_mean_size": 7.6, "mean_absolute_difference_in_changes_between_members_as_percent_of_their_mean_size": 20.1}, "r²SCAN-D4 against ωB97M-V": {"on_each_member's_sign": {"agree": 10, "disagree": 0}, "on_each_pair's_order": {"agree": 42, "disagree": 0, "too_close_to_tell": 3}, "mean_difference": 1.1, "mean_absolute_difference_as_percent_of_the_mean_size": 12.6, "mean_absolute_difference_in_changes_between_members_as_percent_of_their_mean_size": 16.0}, "B2GP-PLYP-D3(BJ) against ωB97M-V": {"on_each_member's_sign": {"agree": 10, "disagree": 0}, "on_each_pair's_order": {"agree": 43, "disagree": 0, "too_close_to_tell": 2}, "mean_difference": 1.77, "mean_absolute_difference_as_percent_of_the_mean_size": 20.3, "mean_absolute_difference_in_changes_between_members_as_percent_of_their_mean_size": 32.1}}}, {"quantity": "the threshold at 0 K of dissociative attachment, with the electron on what remains, in eV", "methods_and_checks": ["A threshold is the least energy that an electron has to bring for the parts at rest, with no barrier or resonance calculated, and a negative one means that the step gives out energy. Single points in PySCF, in a triple-zeta basis with diffuse functions (quadruple zeta for CCSD(T)), on ωB97X-D3(BJ) structures, with a shared spin–orbit shift and, unless the value is vertical, zero-point energy. A member may never have been made. Each ion has the lowest form that any start reached. Other isomers weren't searched for, and may lie lower. Thresholds of attachment aren't checked against measurements."], "members": [{"member": "e⁻ + Cr(C2H4)(CO)5 → Cr(CO)5⁻ + C2H4 (L = C2H4, ethylene)", "note": "In the reference determinant of B2GP-PLYP-D3(BJ), Cr(CO)5⁻ is a mixture of spins (⟨S²⟩ is 1.06, against 0.75 for a pure doublet), which makes B2GP-PLYP-D3(BJ) less sure.", "ωB97M-V": -0.78, "PBE0-D3(BJ)": -1.04, "r²SCAN-D4": -1.18, "B2GP-PLYP-D3(BJ)": -0.43}, {"member": "e⁻ + Cr(CO)6 → Cr(CO)5⁻ + CO (L = CO, carbonyl)", "note": "In the reference determinant of B2GP-PLYP-D3(BJ), Cr(CO)5⁻ is a mixture of spins (⟨S²⟩ is 1.06, against 0.75 for a pure doublet), which makes B2GP-PLYP-D3(BJ) less sure.", "ωB97M-V": -0.25, "PBE0-D3(BJ)": -0.34, "r²SCAN-D4": -0.49, "B2GP-PLYP-D3(BJ)": 0.26}, {"member": "e⁻ + Cr(CO)5(N2) → Cr(CO)5⁻ + N2 (L = N2, dinitrogen)", "note": "In the reference determinant of B2GP-PLYP-D3(BJ), Cr(CO)5⁻ is a mixture of spins (⟨S²⟩ is 1.06, against 0.75 for a pure doublet), which makes B2GP-PLYP-D3(BJ) less sure.", "ωB97M-V": -1.09, "PBE0-D3(BJ)": -1.28, "r²SCAN-D4": -1.4, "B2GP-PLYP-D3(BJ)": -0.69}, {"member": "e⁻ + Cr(CO)5(CNMe) → Cr(CO)5⁻ + CNMe (L = CNMe, methyl isocyanide)", "note": "In the reference determinant of B2GP-PLYP-D3(BJ), Cr(CO)5⁻ is a mixture of spins (⟨S²⟩ is 1.06, against 0.75 for a pure doublet), which makes B2GP-PLYP-D3(BJ) less sure.", "ωB97M-V": -0.08, "PBE0-D3(BJ)": -0.17, "r²SCAN-D4": -0.35, "B2GP-PLYP-D3(BJ)": 0.49}, {"member": "e⁻ + Cr(CO)5(PF3) → Cr(CO)5⁻ + PF3 (L = PF3, trifluorophosphine)", "note": "In the reference determinant of B2GP-PLYP-D3(BJ), Cr(CO)5⁻ is a mixture of spins (⟨S²⟩ is 1.06, against 0.75 for a pure doublet), which makes B2GP-PLYP-D3(BJ) less sure.", "ωB97M-V": -0.23, "PBE0-D3(BJ)": -0.42, "r²SCAN-D4": -0.62, "B2GP-PLYP-D3(BJ)": 0.27}, {"member": "e⁻ + Cr(CO)5(PH3) → Cr(CO)5⁻ + PH3 (L = PH3, phosphine)", "note": "The double hybrid lies 0.61 eV outside the other functionals' range for this value. Either side may be wrong, as where one determinant describes a species badly. In the reference determinant of B2GP-PLYP-D3(BJ), Cr(CO)5⁻ is a mixture of spins (⟨S²⟩ is 1.06, against 0.75 for a pure doublet), which makes B2GP-PLYP-D3(BJ) less sure.", "ωB97M-V": -0.5, "PBE0-D3(BJ)": -0.63, "r²SCAN-D4": -0.88, "B2GP-PLYP-D3(BJ)": 0.12}, {"member": "e⁻ + Cr(CO)5(NH3) → Cr(CO)5⁻ + NH3 (L = NH3, ammine)", "note": "In the reference determinant of B2GP-PLYP-D3(BJ), Cr(CO)5⁻ is a mixture of spins (⟨S²⟩ is 1.06, against 0.75 for a pure doublet), which makes B2GP-PLYP-D3(BJ) less sure.", "ωB97M-V": -0.75, "PBE0-D3(BJ)": -0.99, "r²SCAN-D4": -1.13, "B2GP-PLYP-D3(BJ)": -0.38}, {"member": "e⁻ + Cr(CO)5(NCMe) → Cr(CO)5⁻ + MeCN (L = NCMe, acetonitrile)", "note": "In the reference determinant of B2GP-PLYP-D3(BJ), Cr(CO)5⁻ is a mixture of spins (⟨S²⟩ is 1.06, against 0.75 for a pure doublet), which makes B2GP-PLYP-D3(BJ) less sure.", "ωB97M-V": -0.68, "PBE0-D3(BJ)": -0.88, "r²SCAN-D4": -1.03, "B2GP-PLYP-D3(BJ)": -0.24}, {"member": "e⁻ + Cr(CO)5(OH2) → Cr(CO)5⁻ + H2O (L = OH2, aqua)", "note": "In the reference determinant of B2GP-PLYP-D3(BJ), Cr(CO)5⁻ is a mixture of spins (⟨S²⟩ is 1.06, against 0.75 for a pure doublet), which makes B2GP-PLYP-D3(BJ) less sure.", "ωB97M-V": -1.17, "PBE0-D3(BJ)": -1.48, "r²SCAN-D4": -1.59, "B2GP-PLYP-D3(BJ)": -0.92}, {"member": "e⁻ + Cr(CO)5(SMe2) → Cr(CO)5⁻ + Me2S (L = SMe2, dimethyl sulfide)", "note": "In the reference determinant of B2GP-PLYP-D3(BJ), Cr(CO)5⁻ is a mixture of spins (⟨S²⟩ is 1.06, against 0.75 for a pure doublet), which makes B2GP-PLYP-D3(BJ) less sure.", "ωB97M-V": -0.56, "PBE0-D3(BJ)": -0.75, "r²SCAN-D4": -0.93, "B2GP-PLYP-D3(BJ)": -0.03}], "agreement": {"margin": 0.05, "all methods": {"on_each_member's_sign": {"agree": 5, "disagree": 4, "too_close_to_tell": 1}, "on_each_pair's_order": {"agree": 42, "disagree": 0, "too_close_to_tell": 3}}, "PBE0-D3(BJ) against ωB97M-V": {"on_each_member's_sign": {"agree": 10, "disagree": 0}, "on_each_pair's_order": {"agree": 43, "disagree": 0, "too_close_to_tell": 2}, "mean_difference": -0.189, "mean_absolute_difference_as_percent_of_the_mean_size": 31.0, "mean_absolute_difference_in_changes_between_members_as_percent_of_their_mean_size": 19.4}, "r²SCAN-D4 against ωB97M-V": {"on_each_member's_sign": {"agree": 10, "disagree": 0}, "on_each_pair's_order": {"agree": 42, "disagree": 0, "too_close_to_tell": 3}, "mean_difference": -0.351, "mean_absolute_difference_as_percent_of_the_mean_size": 57.6, "mean_absolute_difference_in_changes_between_members_as_percent_of_their_mean_size": 15.7}, "B2GP-PLYP-D3(BJ) against ωB97M-V": {"on_each_member's_sign": {"agree": 5, "disagree": 4, "too_close_to_tell": 1}, "on_each_pair's_order": {"agree": 43, "disagree": 0, "too_close_to_tell": 2}, "mean_difference": 0.454, "mean_absolute_difference_as_percent_of_the_mean_size": 74.5, "mean_absolute_difference_in_changes_between_members_as_percent_of_their_mean_size": 31.3}}}, {"quantity": "the threshold at 0 K of dissociative attachment, with the electron on what is lost, in eV", "methods_and_checks": ["A threshold is the least energy that an electron has to bring for the parts at rest, with no barrier or resonance calculated, and a negative one means that the step gives out energy. Single points in PySCF, in a triple-zeta basis with diffuse functions (quadruple zeta for CCSD(T)), on ωB97X-D3(BJ) structures, with a shared spin–orbit shift and, unless the value is vertical, zero-point energy. A member may never have been made. Each ion has the lowest form that any start reached. Other isomers weren't searched for, and may lie lower. Thresholds of attachment aren't checked against measurements."], "members": [{"member": "e⁻ + Cr(CO)5(CNMe) → Cr(CO)5 + CNMe⁻ (as loosely held pieces) (L = CNMe, methyl isocyanide)", "note": "CNMe⁻ has 1 stretched or broken N–C bond (3.40 Å). Without the long bond, its pieces are CN (Hirshfeld charge -0.92) and CH3 (Hirshfeld charge -0.08). So this value isn't comparable with an intact ion's.", "ωB97M-V": 2.03, "PBE0-D3(BJ)": 2.36, "r²SCAN-D4": 2.17, "B2GP-PLYP-D3(BJ)": 2.46}, {"member": "e⁻ + Cr(CO)5(PF3) → Cr(CO)5 + PF3⁻ (L = PF3, trifluorophosphine)", "ωB97M-V": 2.02, "PBE0-D3(BJ)": 2.01, "r²SCAN-D4": 1.96, "B2GP-PLYP-D3(BJ)": 2.41}], "agreement": {"margin": 0.05, "all methods": {"on_each_member's_sign": {"agree": 2, "disagree": 0}, "on_each_pair's_order": {"agree": 0, "disagree": 0, "too_close_to_tell": 1}}, "PBE0-D3(BJ) against ωB97M-V": {"on_each_member's_sign": {"agree": 2, "disagree": 0}, "on_each_pair's_order": {"agree": 0, "disagree": 0, "too_close_to_tell": 1}, "mean_difference": 0.16, "mean_absolute_difference_as_percent_of_the_mean_size": 8.4, "mean_absolute_difference_in_changes_between_members_as_percent_of_their_mean_size": null}, "r²SCAN-D4 against ωB97M-V": {"on_each_member's_sign": {"agree": 2, "disagree": 0}, "on_each_pair's_order": {"agree": 0, "disagree": 0, "too_close_to_tell": 1}, "mean_difference": 0.04, "mean_absolute_difference_as_percent_of_the_mean_size": 4.9, "mean_absolute_difference_in_changes_between_members_as_percent_of_their_mean_size": null}, "B2GP-PLYP-D3(BJ) against ωB97M-V": {"on_each_member's_sign": {"agree": 2, "disagree": 0}, "on_each_pair's_order": {"agree": 0, "disagree": 0, "too_close_to_tell": 1}, "mean_difference": 0.41, "mean_absolute_difference_as_percent_of_the_mean_size": 20.2, "mean_absolute_difference_in_changes_between_members_as_percent_of_their_mean_size": null}}}]}